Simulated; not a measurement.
{"formula": "LiCaGa4", "space_group": "P-6m2", "property": "optical response and colour of a metal", "method": {"name": "r²SCAN", "program": "dft", "known_error": "In our tests on 21 metals, its reflectance near 633 nm missed the measured one by 4 percentage points in the median, but by 19 to 28 in copper, TiN and AuAl₂, and in an earlier test by 38 in VN."}, "notes": ["The spectrum is that of independent particles, without local fields or spin–orbit coupling. The free electrons' damping isn't calculated, but taken as 0.1 eV. The transitions between bands are smeared by 0.1 eV, and their lifetimes, which would smooth peaks and dips, are left out.", "A reflectance is a flat surface's at normal incidence, and the colour is that of its mirror reflection in daylight. They and ε are means over polarisations. The film is free-standing and has that mean ε, and the sunlight is AM1.5G. The sphere is far smaller than the wavelength, and a value for a range is a mean over photon energy.", "The lowest plasmon is taken as the first energy at which ε₁ rises through zero with an ε₂ under 2, or under 5 if that zero is sharp. The strongest peak of energy loss can lie far higher. Over 8 eV ε₁ often grazes zero, so the plasmon can be many eV wide, and another zero could have counted. Its energy hasn't been tested against measurement."], "structure": {"cell": {"a": 4.328, "c": 7.034}, "sites": [["Li", "1a", 0, 0, 0], ["Ca", "1b", 0, 0, 0.5], ["Ga", "2h", "1/3", "2/3", 0.1901], ["Ga", "2i", "2/3", "1/3", 0.2601]], "relaxed_in": "r²SCAN", "starting_structure": "a calculated one from the Alexandria database"}, "values": {"unscreened_plasma_energy_of_free_electrons_eV": 4.69, "least_unscreened_plasma_energy_over_polarisations_eV": 4.16, "polarisation_of_plasmon_and_onset": "along c", "lowest_plasmon_eV": 13.61, "interband_onset_eV": null, "reflectance_percent": {"450 nm": 57, "550 nm": 56, "633 nm": 58, "650 nm": 57}, "permittivity_at_633_nm": {"ε1": 1.5, "ε2": 26}, "interband_ε2": {"0.5 eV": 14, "0.75 eV": 8.8, "1 eV": 16, "1.25 eV": 16, "1.5 eV": 19, "2 eV": 24, "3 eV": 25, "5 eV": 6.0}, "colour_CIELAB": {"L*": 80, "a*": 2, "b*": -1, "C*": 2}, "sunlight_absorbed_by_an_opaque_piece_percent": 44, "daylight_through_a_10_nm_film_percent": 20, "width_of_hyperbolic_range_eV": 0.0, "absorption_of_a_small_sphere_in_water_um2_per_um3": {"400 to 700 nm": 11, "700 to 1350 nm": 4.7}, "mean_interband_ε2_from_800_to_2500_nm": 15}, "ground_state": {"method": "r²SCAN", "program": "dft", "energy_above_hull_meV_per_atom": 2, "magnetic_order": "none"}, "notes_on_the_results": {"notes": ["The free electrons' plasma energy is 4.69 eV (4.2 across c and 5.6 along c). The plasmon is given for light polarised along c, where the crystal conducts best. That polarisation's ε₁ first rises through zero at 0.95 eV, but with an ε₂ of 16 that is too damped to count as a plasmon. The lowest zero that is sharp, or has little loss, is the plasmon at 13.61 eV.", "Up to 8 eV, the mean ε₂ of the transitions between bands has local peaks of 29 at 1.8 eV and 28 at 2.8 eV. For light polarised along c, the ε₂ of the transitions between bands is already over 1 at 0.3 eV, the lowest energy that is looked at, so no onset is given. A clear window, in which it stays under 1 just above the plasmon, is looked for only where the plasmon lies under 5 eV.", "At 633 nm, by axis, ε is 8.1 + 24i across c and −12 + 31i along c. Depending on the polarisation, it reflects 53% across c and 68% along c, a contrast of 15 points.", "Between 0.5 and 5 eV, a small sphere of it in water absorbs with its most prominent peak at 1.34 eV, where its cross-section for each volume is 5.5 μm² per μm³ and ε is −2.4 + 16i for the polarisation that absorbs most. By 5 eV that cross-section has risen further, to 67. The sphere's plasmon needs ε₁ near −3.5 and a small ε₂.", "From 1.85 eV to 2.84 eV, ε₁ is negative for one polarisation and positive for another, and that is the widest of several such stretches. But to count as hyperbolic it has to be larger in size than ε₂ in both, and no such range is 0.05 eV wide. Within that stretch it comes nearest at 2.20 eV, where ε is 12 + 23i across c and −10 + 16i along c."]}, "run_times": {"this_property": ["r²SCAN single point with independent-particle optics (6 atoms, 600 k-points, 72 bands, k·p interpolation between the k-points): 50 s on 4 vCPUs (Intel Xeon)."]}}